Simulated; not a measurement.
{"formula": "Ti2TaC3", "space_group": "Pnma", "property": "relaxed structure and formation energy", "method": {"name": "r²SCAN", "program": "dft", "known_error": "On alloys and other crystals with few anions or none in our tests, it missed measured formation enthalpies by 0.05 eV per atom and volumes by 1.5% on average. Its competing phases and elements may have used any of our builds. Put on one zero, their energies agreed within 0.13 meV per atom in nine of ten, but about one magnetic run in fifty ended in another state."}, "notes": ["A learned potential took the relaxation's first steps, and DFT finished it. No distortion of lower symmetry was looked for, except any that an order of spins or orbitals brings, so the crystal may be unstable against one.", "The values with spin–orbit coupling rest on a further run, with no atom moved. All the others leave it out.", "The hull is built from a list of measured and predicted phases of these elements, in the same method. Most of those were relaxed by a learned potential and then loosely by DFT, which in a few left the potential's cell as it was.", "In our tests the cohesive energies of 22 transition metals missed by 0.4 eV per atom on average, and a compound carries its elements' errors in proportion.", "The states at the Fermi level are averaged over about 0.1 eV.", "A label such as Ti1 counts that element's sites, in the structure's order.", "The formation energy is relative to ω-Ti (lower in r²SCAN than its usual form), bcc Ta and graphite.", "Our list of phases has no other structure of this formula, so none was compared."], "values": {"formation_energy_eV_per_atom": -0.95, "energy_above_hull_meV_per_atom": 0, "cohesive_energy_eV_per_atom": 7.64, "band_gap_eV": 0.0, "states_at_fermi_level_per_eV_per_atom": 0.25, "unenhanced_sommerfeld_coefficient_mJ_per_K2_per_mol_of_atoms": 0.58, "density_g_per_cm3": 8.25, "volume_Å3_per_atom": 10.49, "magnetic_order": "none", "formation_energy_with_spin_orbit_eV_per_atom": -0.948, "band_gap_with_spin_orbit_eV": 0.0, "states_at_fermi_level_with_spin_orbit_per_eV_per_atom": 0.25, "dimensions_of_bonding": 3, "is_polar": false, "nearest_neighbours_Å": {"Ti–C": 2.16, "Ta–C": 2.17}, "neighbours": {"Ti1": "6 C (2 at 2.18, 3 at 2.19 and 1 at 2.20 Å), 5 Ta at 3.07 to 3.12 Å and 7 Ti (5 at 3.08 and 2 at 3.11 Å) [TiC₆ octahedron]", "Ti2": "6 C at 2.16 to 2.21 Å, 7 Ti (3 at 3.08, 2 at 3.10 and 2 at 3.11 Å) and 5 Ta (2 at 3.08, 2 at 3.10 and 1 at 3.12 Å) [TiC₆ octahedron]", "Ta": "6 C at 2.17 to 2.22 Å, 10 Ti at 3.07 to 3.12 Å and 2 Ta at 3.12 Å [TaC₆ octahedron]", "C1": "3 Ti (1 at 2.17, 1 at 2.19 and 1 at 2.20 Å) and 3 Ta (2 at 2.19 and 1 at 2.22 Å)", "C2": "2 Ta at 2.17 and 2.19 Å and 4 Ti (1 at 2.18, 2 at 2.19 and 1 at 2.20 Å)", "C3": "5 Ti at 2.16 to 2.21 Å and 1 Ta at 2.20 Å"}, "lowest_mixture_of_other_formulas": [{"formula": "Ti3Ta2C5", "space_group": "C2/m", "share_of_atoms": 0.556, "formation_energy_eV_per_atom": -0.934, "structure_is_from": "our own calculations"}, {"formula": "Ti3TaC4", "space_group": "Pm-3m", "share_of_atoms": 0.444, "formation_energy_eV_per_atom": -0.964, "structure_is_from": "our own calculations"}], "energy_above_that_mixture_meV_per_atom": -2}, "structure": {"cell": {"a": 6.19, "b": 4.38, "c": 9.282}, "sites": [["Ti", "4c", 0.1238, 0.25, 0.0828], ["Ti", "4c", 0.1239, 0.25, 0.7515], ["Ta", "4c", 0.1274, 0.25, 0.4153], ["C", "4c", 0.3727, 0.25, 0.9157], ["C", "4c", 0.3757, 0.25, 0.2499], ["C", "4c", 0.3765, 0.25, 0.5839]], "relaxed_in": "r²SCAN", "before_relaxation": {"source": "a calculated one from the Alexandria database", "space_group": "Pnma", "cell": {"a": 6.21, "b": 4.395, "c": 9.309}, "sites": [["Ti", "4c", 0.124, 0.25, 0.0829], ["Ti", "4c", 0.1242, 0.25, 0.7514], ["Ta", "4c", 0.127, 0.25, 0.4153], ["C", "4c", 0.3724, 0.25, 0.9156], ["C", "4c", 0.3756, 0.25, 0.2497], ["C", "4c", 0.3766, 0.25, 0.5843]]}}, "notes_on_the_results": {"notes": ["Through its 6 C, Ti1 shares edges with 7 Ti and 5 Ta, and corners with 6 Ti (Ti–C–Ti 179 to 180°). Through its 6 C, Ti2 shares edges with 7 Ti and 5 Ta, and corners with 4 Ti (Ti–C–Ti 179 to 180°) and 2 Ta. Through its 6 C, Ta shares edges with 10 Ti and 2 Ta, and corners with 2 Ti and 4 Ta (Ta–C–Ta 180°).", "The relaxed crystal is itself among the listed phases, one from Alexandria.", "No lower state came from starting with parallel spins."]}, "run_times": {"relaxation_and_ground_state": ["The learned potential PET-MAD, first guess at the structure, which DFT may not use (24 atoms): 12 s on 4 vCPUs (AMD EPYC).", "r²SCAN single point, 2 runs (24 atoms): 15 s (36 k-points, spin-polarised) and 18 s (120 k-points, light settings) on 4 vCPUs (AMD EPYC).", "r²SCAN single point, 3 runs (24 atoms): from 10 s (120 k-points, spin-polarised, light settings) to 12 s (336 k-points) on 16 vCPUs (AMD EPYC), summing to 33 s.", "r²SCAN relaxation, 2 runs (24 atoms): 12 s (144 k-points, 5 steps) and 20 s (336 k-points, 4 steps) on 16 vCPUs (AMD EPYC).", "r²SCAN single point with band energies (24 atoms, 180 k-points, bands at 180 k-points): 20 s on 16 vCPUs (AMD EPYC).", "r²SCAN single point with density of states (24 atoms, 108 k-points, 864-point k-mesh for the density of states): 18 s on 16 vCPUs (AMD EPYC).", "r²SCAN+SOC single point with density of states (24 atoms, 108 k-points, 864-point k-mesh for the density of states): 82 s on 16 vCPUs (AMD EPYC).", "Together these used 52 vCPU-minutes."]}}